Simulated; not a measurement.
{"formula": "Sn2TaNbS4", "space_group": "P-6m2", "property": "surface energy and work function", "of": {"face": "(1 0 -1 1)", "terminations": ["half a plane of S, with S at 0.50 Å and Nb at 0.73 Å beneath it as cut", "half a plane of S, with Sn at 0.46 Å, S at 0.92 Å, S at 1.43 Å and Ta at 1.65 Å beneath it as cut"]}, "method": {"name": "r²SCAN on a slab", "program": "dft", "known_error": "In our r²SCAN tests, work functions were 0.2 eV too low on average and up to 0.7 (37 faces of 16 crystals), and five elements' mean surface energies within 21% of measurement; compounds' are untested."}, "notes": ["The surface stress is rough: in our test on one face of a metal, it went from 0.8 to 1.9 N/m with the mesh and the thickness.", "The cut leaves half of one plane on each side, and a face that ends in a whole plane can have very different values.", "The slab's two sides differ, so its energy and stress are their means, and any pair of numbers is in the order of the terminations.", "The slab is bare and stoichiometric. A learned potential (PET-OMat) chose its cut and starting positions, from which r²SCAN relaxed it, with its middle held. A reconstruction may have been missed, and no other thickness was tried.", "The values leave out spin–orbit coupling."], "caution": "Some of these results are doubtful; see the notes after them.", "structure": {"cell": {"a": 3.337, "c": 17.469}, "sites": [["Sn", "2g", 0, 0, 0.2515], ["Ta", "1c", "1/3", "2/3", 0], ["Nb", "1f", "2/3", "1/3", 0.5], ["S", "2g", 0, 0, 0.0885], ["S", "2g", 0, 0, 0.4111]], "relaxed_in": "r²SCAN", "starting_structure": "a calculated one from the Open Quantum Materials Database", "slab": {"atoms": 64, "thickness_A": 11.4, "surface_cell": {"a": 6.67, "b": 17.78, "gamma": 84.6}}}, "values": {"mean_surface_energy_J_per_m2": 0.91, "work_function_eV": [4.42, 4.76], "mean_tensile_surface_stress_averaged_over_directions_N_per_m": 0.2, "outer_atoms_move_out_from_slab_middle_A": [{"S": -0.1}, {"S": 0.08}]}, "ground_state": {"method": "r²SCAN", "program": "dft", "energy_above_hull_meV_per_atom": 1, "magnetic_order": "none"}, "notes_on_the_results": {"notes": ["Relaxing forms new Ta–S bonds of 2.40 Å in place of severed ones.", "It moves S atoms by up to 2.2 Å, so the values are of a face that has rearranged, and may no longer end as it was cut.", "The final run, on a finer mesh than the relaxation's, leaves forces of up to 0.11 eV/Å, so the moves are rough.", "The cut breaks 4.2 Ta–S (2.47 Å), 3.4 Nb–Nb (3.34 Å), 3.4 Nb–S (2.47 Å), 3.4 Ta–Ta (3.34 Å) and 0.8 Sn–S (2.85 Å) bonds per nm², besides 6.8 Sn–Sn (3.34 Å) contacts, for the two new faces together.", "Another cut of this face gives 0.98 J/m², as the mean of its two sides."]}, "run_times": {"this_property": ["The learned potential PET-OMat, first guess at the structure, which DFT may not use (8 atoms): 6 s on 4 vCPUs (Intel Xeon).", "The learned potential PET-OMat, screening and relaxations of candidate slabs, 3 runs (at most 112 atoms): from 55 s (1 face) to 5.6 min (13 faces) on 16 vCPUs (AMD EPYC), summing to 8.2 min.", "r²SCAN relaxation in a fixed cell (8 atoms, 121 k-points, cell with vacuum, 4 steps): 20 s on 4 vCPUs (Intel Xeon).", "r²SCAN relaxation in a fixed cell, 3 runs (cell with vacuum): from 70 s (32 atoms, 33 k-points, 6 steps) to 4.0 min (64 atoms, 18 k-points, 7 steps) on 16 vCPUs (Intel Xeon), summing to 7.6 min.", "r²SCAN single point, 4 runs (8 atoms): from 19 s (289 k-points, cell with vacuum) to 3.1 min (1,564 k-points) on 4 vCPUs (Intel Xeon), summing to 6.0 min.", "r²SCAN single point, 4 runs: from 65 s (32 atoms, 68 k-points, cell with vacuum) to 3.6 min (64 atoms, 36 k-points, cell with vacuum) on 16 vCPUs (Intel Xeon), summing to 9.3 min.", "Together these used 7.1 vCPU-hours.", "These runs were for 4 cuts of its faces together."]}}